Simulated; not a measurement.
{"formula": "Pb9As4S15", "space_group": "R3m", "property": "electric field gradients and quadrupole couplings", "method": {"name": "r²SCAN+rVV10", "program": "dft", "known_error": "In our tests on 74 crystals, 83 quadrupole couplings of various elements lay typically 10% from the measured ones, and within 25% four times in five, though small ones can be far off."}, "notes": ["The gradients are for atoms at rest. Vzz is the tensor's principal value of largest size. A coupling is the size of eQVzz/h, for the isotope's tabulated quadrupole moment Q (Stone, IAEA, INDC(NDS)-0833, 2021). A site's number counts its element's sites in the structure's order.", "Spin–orbit coupling is left out, which can move the gradients at and beside Pb. In our tests it moved some heavy elements' by next to nothing, and Bi's in Bi₂Se₃ by over half.", "We haven't compared a gradient at Pb1 and Pb2 with measurement, so the known error doesn't cover it.", "The remaining notes are on the crystal's structure and ground state.", "Without spin–orbit coupling, the gap in r²SCAN+rVV10 of a compound of Pb, Bi or Po can be far wider than the real one, as it is in PbTe and Bi₂Te₃.", "With spin–orbit coupling a gap in r²SCAN+rVV10 is usually too narrow, so it needn't be nearer the real one than the gap without."], "caution": "The crystal's structure or ground state is in some doubt; see the notes after the results.", "structure": {"cell": {"a": 17.784, "c": 7.796}, "sites": [["Pb", "9b", 0.0866, 0.9134, 0], ["Pb", "18c", 0.1083, 0.4228, 0.1564], ["As", "3a", 0, 0, 0.5485], ["As", "9b", 0.1887, 0.8113, 0.7117], ["S", "9b", 0.1487, 0.8513, 0.2618], ["S", "9b", 0.2487, 0.7513, 0.8768], ["S", "9b", 0.2687, 0.7313, 0.3542], ["S", "18c", 0.0326, 0.42, 0.5]], "relaxed_in": "r²SCAN+rVV10", "starting_structure": "a measured one from the Crystallography Open Database"}, "values": {"sites": {"Pb1": {"Vzz_1e21_V_per_m2": -17.4, "asymmetry": 0.35}, "Pb2": {"Vzz_1e21_V_per_m2": -15.8, "asymmetry": 0.14}, "As1": {"Vzz_1e21_V_per_m2": -18.4, "asymmetry": 0.0, "Vzz_axis": "along c", "isotope": "75As", "quadrupole_coupling_size_MHz": 138, "highest_NQR_line_MHz": 69.2}, "As2": {"Vzz_1e21_V_per_m2": -17.6, "asymmetry": 0.12, "Vzz_axis": "at 59° to its shortest bond (to S)", "isotope": "75As", "quadrupole_coupling_size_MHz": 132, "highest_NQR_line_MHz": 66.4}, "S1": {"Vzz_1e21_V_per_m2": -3.01, "asymmetry": 0.73, "isotope": "33S", "quadrupole_coupling_size_MHz": 5.06, "highest_NQR_line_MHz": 2.74}, "S2": {"Vzz_1e21_V_per_m2": 12.1, "asymmetry": 0.02, "isotope": "33S", "quadrupole_coupling_size_MHz": 20.2, "highest_NQR_line_MHz": 10.1}, "S3": {"Vzz_1e21_V_per_m2": 13.3, "asymmetry": 0.16, "isotope": "33S", "quadrupole_coupling_size_MHz": 22.4, "highest_NQR_line_MHz": 11.2}, "S4": {"Vzz_1e21_V_per_m2": 12.9, "asymmetry": 0.1, "isotope": "33S", "quadrupole_coupling_size_MHz": 21.7, "highest_NQR_line_MHz": 10.9}}}, "ground_state": {"method": "r²SCAN+rVV10", "program": "dft", "energy_above_hull_meV_per_atom": 3, "magnetic_order": "none"}, "notes_on_the_results": {"notes": ["By Löwdin's projections, As1's p orbital along the axis of Vzz holds 1.16 electrons, and the two across it 0.82 each on average; As2's p orbital along the axis of Vzz holds 1.14 electrons, and the two across it 0.82 each on average. These counts move charge from anions to cations, so they compare only between sites with like neighbours, and to about 0.03 electron. In our tests such counts followed large changes of a gradient, but not always those of about 10%.", "The remaining notes are on the crystal's structure and ground state.", "The ground state's band edges weren't searched for again with spin–orbit coupling, so its gap with that may be too wide."]}, "run_times": {"this_property": ["r²SCAN+rVV10 single point with electric field gradients (28 atoms, 80 k-points): 28 s on 16 vCPUs (AMD EPYC).", "r²SCAN+rVV10 single point (28 atoms, 80 k-points): 37 s on 16 vCPUs (AMD EPYC).", "Together these used 17 vCPU-minutes."]}}